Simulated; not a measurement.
{"formula": "KCaF3", "space_group": "Pnma", "property": "point defect", "of": {"defect": "F vacancy", "site": ["F", "4c", 0.4719, 0.25, 0.5831]}, "method": {"name": "DD-RSH-CAM supercell at one k-point, with the atoms held where r²SCAN left them after a search in PBEsol, and corrected for its size", "program": "VASP 6.6.1, with our DFT code for the band gap and the permittivities, and pydefect 0.10.1 for the correction", "known_error": "Seven anion vacancies' levels were 0.2 eV from measured ones on average."}, "notes": ["The remaining notes are on the crystal's structure and ground state.", "The gap of a halide in r²SCAN is typically 25 to 35% too narrow, by our tests."], "caution": "Some of these results are doubtful; see the notes after them.", "values": {"host_band_gap_eV": 13.32, "stable_charges": [1, 0, -1], "transition_levels": [{"charges": "+1/0", "above_valence_band_eV": 10.13, "below_conduction_band_eV": 3.19}, {"charges": "0/-1", "above_valence_band_eV": 11.65, "below_conduction_band_eV": 1.67}]}, "structure": {"cell": {"a": 6.227, "b": 8.697, "c": 6.113}, "sites": [["K", "4c", 0.0422, 0.25, 0.4891], ["Ca", "4a", 0, 0, 0], ["F", "4c", 0.4719, 0.25, 0.5831], ["F", "8d", 0.2096, 0.5443, 0.708]], "relaxed_in": "r²SCAN", "starting_structure": "a calculated one from the Materials Project"}, "ground_state": {"method": "r²SCAN", "program": "our DFT code", "energy_above_hull_meV_per_atom": 1, "magnetic_order": "none"}, "notes_on_the_results": {"notes": ["Charges from +1 to −1 were calculated, in a supercell of 80 atoms whose images lie 12.2 Å apart. There, at one mean-value k-point, away from Γ, VASP relaxed seven defect structures with PBEsol, and then, with r²SCAN, the best at each charge that the defect held. A relaxation stops, often at its first step in the second functional, once it is predicted to gain under 4 meV more in the first or 8 meV in the second, and that gain is counted. One that runs out of steps may have up to 50 meV left. The size correction (after Kumagai and Oba) uses a static permittivity of 7.2 to 10.0 by axis. Of two sites it is on the one that is lowest at a charge of +1, by 0.01 eV in PBEsol. Its other charges were started only there, and on another site its levels may differ.", "VASP then ran DD-RSH-CAM on three of the defect's structures and on the perfect cell, with the atoms held. Those are the states that were stable in r²SCAN or might become so, and the hybrid hasn't tested any other charge. The valence-band top is the perfect cell's highest level, moved by r²SCAN's step from its k-point to the true top, and the gap of 13.3 eV is DD-RSH-CAM's by our DFT code. DD-RSH-CAM's share of exact exchange falls from 100% at short range to 50% at long range, which is the inverse of the crystal's electronic permittivity, and is half way between at 0.3 Å.", "As the Fermi level rises through the gap, the defect's charge goes from +1 to 0, then −1. (+1/0) lies 10.13 eV above the valence-band top and 3.19 eV below the conduction-band bottom. (0/−1) lies 11.65 eV above the valence-band top and 1.67 eV below the conduction-band bottom.", "Counting from the valence-band top, the study from r²SCAN's energies, in HSE06's gap of 9.0 eV, has (+1/0) at 6.85 eV; (0/−1) at 8.43 eV. That puts (+1/0) 2.11 eV and (0/−1) 0.53 eV below HSE06's conduction-band bottom.", "At a charge of +1, its 2 nearest Ca (at first 2.24 Å away) move about 0.15 Å outwards, and its nearest K (at first 2.65 Å away) moves about 0.2 Å outwards. At a charge of 0, with one unpaired electron and 73% of the atoms' spin on two K and two Ca, its 2 nearest Ca (at first 2.24 Å away) move about 0.05 Å inwards, and its nearest K (at first 2.65 Å away) moves about 0.1 Å outwards. At a charge of −1, its 2 nearest Ca (at first 2.24 Å away) move about 0.1 Å inwards, and its nearest K (at first 2.65 Å away) moves about 0.2 Å outwards.", "In the study in r²SCAN, the last electron at a charge of −1 is bound hardly more deeply, if at all, than one that traps itself in the perfect crystal, which gains 0.39 eV with its self-interaction avoided. So it may belong or pass to the host, and that charge may not be stable. In our tests on seven alkali halides, DD-RSH-CAM's gap was within 0.45 eV of the measured one in five, and 0.8 and 1.3 eV too wide in the two fluorides. So this gap may be too wide, and levels may lie nearer one edge or both than is given.", "The remaining notes are on the crystal's structure and ground state.", "Learned potentials relaxed some other structures of this formula and put them higher, and DFT didn't calculate them, so one may still be lower."]}, "run_times": {"this_property": ["Our DFT code, r²SCAN DFPT permittivity and Born charges with their ground state (20 atoms, 36 k-points, further k-points of its own for the field's response): 13 s on 16 vCPUs (AMD EPYC).", "Our DFT code, RPA@r²SCAN dielectric matrix at one q-point with its ground state (20 atoms, 2 k-points, 1,381 empty bands, 150 eV screening cutoff): 41 s on 16 vCPUs (Intel Xeon).", "Our DFT code, DD-RSH-CAM single point (20 atoms, 3×3×3 k-mesh): 65 s on 16 vCPUs (Intel Xeon).", "Our DFT code, DD-RSH-CAM's screened stand-in single point with band energies (20 atoms, 3×3×3 k-mesh, bands at 2 k-points): 2.3 min on 16 vCPUs (Intel Xeon).", "Our DFT code, r²SCAN single point (20 atoms, 36 k-points): 8 s on 4 vCPUs (AMD EPYC).", "Our DFT code, HSE06 single point with band energies (20 atoms, 3×3×3 k-mesh, bands at 2 k-points): 80 s on 16 vCPUs (AMD EPYC).", "Our DFT code, r²SCAN single point with band energies (20 atoms, 64 k-points, bands at 4 k-points): 18 s on 4 vCPUs (AMD EPYC).", "Our DFT code, r²SCAN DFPT Γ-point phonons, permittivity and Born charges with their ground state (20 atoms, 36 k-points, further k-points of its own for the field's response): 34 s on 16 vCPUs (AMD EPYC).", "pydefect, finite-size charge corrections, 8 runs: 2 to 3 s each on 4 vCPUs, summing to 19 s.", "Its runs, timed or not, include those on the perfect crystal, and the semilocal search for the defect's structures."]}}